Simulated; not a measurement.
{"formula": "SrCuPaS4", "space_group": "P2_1/m", "property": "effective masses", "method": {"name": "r²SCAN without spin–orbit coupling or phonons, as the bare bands' conductivity masses, averaged over each edge's carriers at 300 K", "program": "The DFT code and BoltzTraP2 26.3.1"}, "notes": ["A carrier's mass is the harmonic mean over directions.", "The distance to the next band is the least at one k-point, among the states within 0.1 eV of the edge.", "In reality an actinide's 5f bands are much changed by spin–orbit coupling and by correlation, which are left out, so the figures for any edge that is made of them are only a rough guide.", "Coordinates of k are in the reciprocal axes of the conventional cell.", "The remaining notes are on the crystal's structure and ground state.", "Few compounds of Pa have been made, so a missing competing phase is likelier than usual.", "r²SCAN puts Cu's and Ag's filled d levels too high, so such a compound's gap is typically 0.6 to 1.1 eV too narrow, and can close.", "With spin–orbit coupling a gap in r²SCAN is usually too narrow, so it needn't be nearer the real one than the gap without."], "caution": "Some of these results are doubtful; see the notes after them.", "values": {"electron_mass_mₑ": 12, "electron_masses_by_direction_mₑ": {"at 5° from c": 7.2, "at 5° from the normal to the bc plane": 13, "along b": 26}, "electron_density_of_states_mass_mₑ": 15, "effective_density_of_conduction_states_at_300_K_per_cm3": 1.5e+21, "conduction_bottom_at": "Γ", "distance_to_the_next_conduction_band_eV": 0.0, "hole_mass_mₑ": 0.72, "hole_masses_by_direction_mₑ": {"along b": 0.29, "at 6° from a": 1.5, "at 6° from the normal to the ab plane": 14}, "hole_density_of_states_mass_mₑ": 2.2, "effective_density_of_valence_states_at_300_K_per_cm3": 8.4e+19, "valence_top_at": "near k = (0.32, 0, −0.35)", "distance_to_the_next_valence_band_eV": 0.06}, "structure": {"cell": {"a": 6.284, "b": 6.403, "c": 8.087, "beta": 107.93}, "sites": [["Sr", "2e", 0.2426, 0.25, 0.0552], ["Cu", "2e", 0.7698, 0.25, 0.6745], ["Pa", "2e", 0.2351, 0.25, 0.5585], ["S", "2e", 0.5427, 0.25, 0.4016], ["S", "2e", 0.5655, 0.25, 0.8593], ["S", "4f", 0.0225, 0.513, 0.7203]], "relaxed_in": "r²SCAN", "starting_structure": "a calculated one from the Alexandria database"}, "ground_state": {"method": "r²SCAN", "program": "dft", "energy_above_hull_meV_per_atom": 22, "magnetic_order": "none"}, "notes_on_the_results": {"notes": ["HSE06 puts the conduction bottom at zone-boundary point k = (0.5, 0, 0), so the electrons' masses may differ from these.", "The gap of these bands, 0.73 eV, is well under HSE06's with spin–orbit coupling, 1.23, so a light band's mass is probably too light."], "on_the_method": {"known_error": "We have no test on bands as narrow as its electrons', whose masses depend strongly on the functional, and whose real carriers often hop as small polarons."}}, "run_times": {"this_property": ["r²SCAN single point with band energies, 6 runs (14 atoms, 72 k-points): from 13 s (bands at 55 k-points) to 38 s (bands at 284 k-points) on 16 vCPUs (Intel Xeon), summing to 2.5 min.", "r²SCAN single point with band energies (14 atoms, 72 k-points, bands at 2 k-points): 23 s on 4 vCPUs (Intel Xeon).", "BoltzTraP2, band interpolation and Boltzmann transport (14 atoms, 11 bands, 807 irreducible k-points): 33 s on 4 vCPUs (AMD EPYC).", "Together these used 43 vCPU-minutes."]}}